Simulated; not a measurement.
{"formula": "CuInS2", "space_group": "I-42d", "property": "the electronic and static permittivities, Born charges and optical vibrations at Γ", "method": {"name": "the dielectric response, starting from the crystal as relaxed in r²SCAN", "program": "our DFT code", "run_in": "r²SCAN", "as_run": ["Our DFT code calculated the response to a field and the vibrations at Γ by perturbation theory in r²SCAN, for the relaxed crystal. The k-mesh may be coarse for the vibrations. It wasn't refined further, since a small error in their forces would change the static permittivity by under 4%."], "by_quantity": ["birefringence: r²SCAN, of the electrons alone, at long wavelengths; in size", "refractive index: r²SCAN, of the electrons alone, at long wavelengths"], "in_general": "Perturbation theory gives the electronic permittivity and, except in most magnets, the Born charges. Where it can't take the ground state's functional, another stands in. Harmonic vibrations give the ions' part. Against measurements, r²SCAN's electronic permittivity was typically 5% off (HSE06's 2%), at worst 31% high or 66% low, and the top frequency 3%. Across 120 crystals, r²SCAN's static permittivity was typically 4% off below 20, and 21% above. Our DFT code gives the electrons' response and force constants. A repeat uses VASP. Our own scripts take slopes where runs give only forces or Berry phases, impose symmetry and sum rules, find the modes, and apply Gonze and Lee's formulas.", "caveats": ["In our tests r²SCAN's ε∞ was 7% above measurement in GaAs, but 29% in Cu₂O, whose band edge has d states."]}, "notes": ["Our DFT code calculated the response to a field and the vibrations at Γ by perturbation theory in r²SCAN, for the relaxed crystal. The k-mesh may be coarse for the vibrations. It wasn't refined further, since a small error in their forces would change the static permittivity by under 4%."], "caution": "Some of these results are doubtful; see the notes after them.", "structure": {"cell": {"a": 5.521, "c": 11.132}, "sites": [["Cu", "4a", 0, 0, 0], ["In", "4b", 0, 0, 0.5], ["S", "8d", 0.2217, 0.25, 0.125]], "relaxed_in": "r²SCAN", "starting_structure": "a measured one from the Crystallography Open Database"}, "values": {"electronic_permittivity": 9.21, "static_permittivity": 12.1, "refractive_index": 3.035, "birefringence": 0.045, "lowest_optical_vibration_at_Γ_in_cm⁻¹": 72, "highest_vibration_at_Γ_without_the_longitudinal_shift_in_cm⁻¹": 320, "highest_vibration_at_Γ_with_the_longitudinal_shift_in_cm⁻¹": 339}, "notes_on_the_results": {"notes": ["Electronic permittivity ε∞, with the ions held: 9.30 in the plane of a and b and 9.03 along c, with a mean of 9.21. Well below the gap and above the vibrations, the mean gives a refractive index of 3.035, and the birefringence is 0.045, with the lower index for a field along c. In r²SCAN, whose gaps are usually too narrow, the least direct gap is only 0.36 eV, so the index and the figures that follow from it may be too large. In our tests r²SCAN's ε∞ was 7% above measurement in GaAs, but 29% in Cu₂O, whose band edge has d states.", "Born charges in e, as means over directions: Cu +0.88, In +2.90, S −1.89 (principal values −2.80, −1.66 and −1.21).", "Static permittivity, with the ions free and the cell held: 12.0 in the plane of a and b and 12.5 along c, with a mean of 12.1. Of the 2.93 that the ions add to the mean, 1.02 comes from the vibration at 240 cm⁻¹ (kinetic energy 78% S and 13% Cu), 0.75 from that at 230 cm⁻¹ (74% S and 19% Cu) and 0.53 from that at 292 cm⁻¹ (81% S and 16% In). The lowest vibration that adds 0.1 or more is at 80 cm⁻¹ (53% Cu, 36% In and 11% S), and adds 0.10. The polar vibrations' mean frequency, weighted by what each adds and taken over inverse squares, is 221 cm⁻¹.", "Optical vibrations at Γ, without the longitudinal shift, in cm⁻¹: 72* (×2), 80*, 87* (×2), 93, 137* (×2), 153, 230*, 240* (×2), 279, 287, 292* (×2), 311* (×2), 317, 318*, 320. Those marked * are infrared-active. The lowest one's kinetic energy is 61% Cu, 26% In and 13% S, and the highest one's 88% S and 11% In. With the field that a long polar wave brings, the highest frequency in any direction is 339 cm⁻¹."], "on_the_method": {"caveats": ["In r²SCAN, whose gaps are usually too narrow, the least direct gap is only 0.36 eV, so the index and the figures that follow from it may be too large."]}}, "run_times": {"this_calculation": ["Our DFT code, r²SCAN DFPT Γ-point phonons, permittivity and Born charges with their ground state (8 atoms, 245 k-points): 17 min on 16 vCPUs (AMD EPYC).", "Our DFT code, r²SCAN DFPT permittivity and Born charges with their ground state (8 atoms, 972 k-points, 7,200-point non-uniform k-mesh for the field's response in a reduced basis): 9.3 min on 32 vCPUs (AMD EPYC).", "Together these used 9.4 vCPU-hours."]}}